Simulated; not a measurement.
{"material": "amorphous Hf₀.₇Si₀.₃O₁.₄₅N₀.₃₆ on GaN", "family": "amorphous insulators on GaN and silicon carbide", "design": {"channel": "GaN", "host": "Hf", "guest": "Si", "share": 0.3, "nitrogen": 0.2}, "what": "one cell of amorphous Hf₀.₇Si₀.₃O₁.₄₅N₀.₃₆", "formula": "Hf26N14O53Si11", "method": "Quenched from the melt with the learned potential PET-MAD, which also gave the vibrations, and relaxed with its cell in r²SCAN (our DFT code). The gap with vibrations is from one snapshot, so its difference from the gap at rest is noisy. A gap is at Γ. It passes over one filled level for every 20 anions, and up to as many empty ones that are spread over fewer than ten atoms. The optical permittivity is from r²SCAN in VASP.", "check_against_measurements": {"summary": "Barriers for holes were compared with 18 photoemission values from three groups, mostly of simple oxides on GaN. A change of insulator within one group's values was 0.63 eV off, against 1.03 eV for predicting no change, but among the metal oxides alone it was hardly better than predicting no change. Barriers for electrons failed the same check (1.6 eV off, no better than no change), and oxynitrides, the interface's own dipole and the other properties are unchecked.", "properties": {"barrier for holes": {"bar": "missed, with an error in a change of 0.63 eV, where 0.5 was allowed and predicting no change gives 1.03", "least_change_taken_as_resolved": "0.65 eV"}}, "failed": {"barrier for electrons": "an error in a change of 1.63 eV, against a bar of 0.50 and 1.60 for predicting no change"}}, "known_limit": "Against 12 measured cases on GaN and SiC, ten of this method's conduction edges were within about 0.8 eV, as often high as low. MgO's was about 3 eV too low, and that of an oxide of Al and Ti 1.5 eV too high. So a change in the barrier for electrons between insulators was no better than predicting none.", "caveats": ["By our own rule, a cell is partly crystallised if its cations' strongest Bragg peak is over half a perfect crystal's. Glassy ones have 0.15 to 0.4 of it, and some lie between.", "The hybrid's gaps of these glasses can miss those of real films by about 2 eV either way. Silica's is 9.9 eV against a measured 8.9 (Afanas'ev and Stesmans, 2000), and MgO's barriers on GaN are 2.3 eV for holes and 0.1 for electrons, against a measured 1.2 and 2.8 (Supardan and colleagues, 2019)."], "quench_ps": 13.8, "partly_crystallised": false, "density_g_cm3": 7.401, "optical_permittivity_zz": 4.176, "gap_ev": {"r2scan": 3.504, "hse06": 4.398, "dielectric_dependent_pbe0": 5.063, "dielectric_dependent_pbe0_with_vibrations": 5.288}, "cations": {"Hf": {"anions_around": 6.231, "median_bond_angstrom": 2.13}, "Si": {"anions_around": 4.091, "median_bond_angstrom": 1.669}}, "largest_force_left_ev_angstrom": 0.061, "structure_from_learned_potential": {"lattice_angstrom": [[11.12, 0.0, 0.0], [0.0, 11.12, 0.0], [0.0, 0.0, 11.12]], "sites_fractional": [["Hf", 0.5435, 0.0205, 0.2241], ["O", 0.2433, 0.4584, 0.8183], ["O", 0.666, 0.8696, 0.1862], ["Hf", 0.9834, 0.9423, 0.8348], ["O", 0.3992, 0.6172, 0.7771], ["N", 0.994, 0.2394, 0.1419], ["O", 0.0528, 0.8202, 0.9714], ["Si", 0.3156, 0.4305, 0.4613], ["O", 0.321, 0.2127, 0.3481], ["O", 0.8532, 0.9188, 0.6775], ["O", 0.1564, 0.6393, 0.0362], ["O", 0.6964, 0.0094, 0.3571], ["O", 0.8989, 0.0367, 0.9729], ["N", 0.3695, 0.8652, 0.6702], ["Si", 0.7029, 0.465, 0.5141], ["Hf", 0.0227, 0.7371, 0.1447], ["Si", 0.179, 0.7471, 0.9362], ["O", 0.0405, 0.5033, 0.6701], ["Hf", 0.6838, 0.3586, 0.8207], ["Hf", 0.4187, 0.1668, 0.4849], ["O", 0.5841, 0.1152, 0.5595], ["Hf", 0.4626, 0.8729, 0.5137], ["Hf", 0.5432, 0.1218, 0.9349], ["O", 0.8685, 0.3476, 0.7065], ["N", 0.3962, 0.0303, 0.865], ["O", 0.8219, 0.833, 0.8947], ["O", 0.6593, 0.0665, 0.065], ["Hf", 0.979, 0.5777, 0.3935], ["O", 0.5502, 0.7719, 0.9898], ["O", 0.8971, 0.908, 0.1687], ["O", 0.0131, 0.3621, 0.3699], ["O", 0.6192, 0.9647, 0.8345], ["Hf", 0.2597, 0.0013, 0.7265], ["Hf", 0.7016, 0.1856, 0.4195], ["O", 0.6566, 0.6333, 0.2662], ["Si", 0.4258, 0.7707, 0.0736], ["N", 0.3146, 0.5495, 0.5565], ["N", 0.3953, 0.6554, 0.1632], ["Si", 0.9152, 0.2145, 0.658], ["Hf", 0.9764, 0.8608, 0.5433], ["O", 0.0971, 0.141, 0.3722], ["Hf", 0.7178, 0.7033, 0.6142], ["Hf", 0.0498, 0.0319, 0.2361], ["Hf", 0.7559, 0.5532, 0.1514], ["Si", 0.8977, 0.4928, 0.6693], ["O", 0.1534, 0.0016, 0.8777], ["Hf", 0.3996, 0.2803, 0.2109], ["N", 0.1754, 0.0959, 0.1199], ["O", 0.5663, 0.3064, 0.9654], ["Si", 0.5447, 0.4359, 0.034], ["Hf", 0.9373, 0.214, 0.9567], ["Hf", 0.6965, 0.0255, 0.6786], ["Hf", 0.1968, 0.5788, 0.6936], ["O", 0.0488, 0.6983, 0.504], ["O", 0.615, 0.7264, 0.7658], ["O", 0.4846, 0.4114, 0.7871], ["O", 0.1586, 0.7199, 0.7955], ["N", 0.349, 0.4692, 0.3196], ["N", 0.6596, 0.5217, 0.9874], ["O", 0.6641, 0.1831, 0.7931], ["O", 0.5392, 0.4155, 0.1766], ["O", 0.4394, 0.9999, 0.3918], ["N", 0.6079, 0.5903, 0.5204], ["O", 0.8654, 0.4393, 0.2301], ["N", 0.2424, 0.3481, 0.1284], ["O", 0.0867, 0.9343, 0.6674], ["O", 0.8178, 0.3366, 0.9369], ["Si", 0.9259, 0.3089, 0.2572], ["N", 0.319, 0.8075, 0.9615], ["O", 0.1008, 0.5897, 0.2528], ["Si", 0.3789, 0.491, 0.8526], ["O", 0.6529, 0.4039, 0.6408], ["O", 0.1188, 0.8646, 0.2171], ["O", 0.3007, 0.1221, 0.6057], ["O", 0.939, 0.1331, 0.7763], ["O", 0.4093, 0.4865, 0.9938], ["O", 0.6852, 0.3677, 0.4117], ["O", 0.4341, 0.3564, 0.523], ["O", 0.9496, 0.9457, 0.3921], ["O", 0.896, 0.69, 0.281], ["O", 0.8169, 0.7788, 0.4843], ["O", 0.4401, 0.7414, 0.4084], ["Hf", 0.4796, 0.5097, 0.6301], ["Hf", 0.7661, 0.9246, 0.04], ["O", 0.031, 0.2315, 0.577], ["N", 0.8463, 0.5195, 0.5252], ["O", 0.1067, 0.2571, 0.9416], ["N", 0.4344, 0.1309, 0.0979], ["Hf", 0.7341, 0.6696, 0.8954], ["O", 0.85, 0.6682, 0.054], ["Hf", 0.4853, 0.6039, 0.3113], ["Hf", 0.3022, 0.0039, 0.0273], ["Si", 0.1433, 0.2429, 0.0851], ["Hf", 0.7943, 0.8614, 0.32], ["N", 0.812, 0.5868, 0.7542], ["O", 0.1993, 0.3489, 0.4909], ["O", 0.6273, 0.874, 0.587], ["O", 0.4192, 0.9018, 0.1454], ["Hf", 0.4718, 0.8419, 0.8251], ["O", 0.5516, 0.1898, 0.314], ["O", 0.8436, 0.2046, 0.3135], ["Si", 0.0929, 0.2616, 0.4492], ["Hf", 0.2517, 0.5286, 0.1653], ["O", 0.8091, 0.1512, 0.5797]]}, "structure_after_r2scan": {"lattice_angstrom": [[11.009, -0.142, -0.087], [-0.142, 10.947, -0.187], [-0.087, -0.187, 11.164]], "sites_fractional": [["Hf", 0.5421, 0.0128, 0.2203], ["O", 0.2079, 0.584, 0.8363], ["O", 0.66, 0.8693, 0.1671], ["Hf", 0.9966, 0.9203, 0.8428], ["O", 0.4273, 0.6267, 0.7831], ["N", 0.0035, 0.2472, 0.1424], ["O", 0.0613, 0.8136, 0.9956], ["Si", 0.3188, 0.4399, 0.4553], ["O", 0.3275, 0.2153, 0.3421], ["O", 0.8504, 0.9124, 0.6933], ["O", 0.1477, 0.6261, 0.0517], ["O", 0.6841, 0.9825, 0.3588], ["O", 0.9122, 0.0366, 0.9773], ["N", 0.3261, 0.827, 0.6661], ["Si", 0.6939, 0.457, 0.5252], ["Hf", 0.0248, 0.7303, 0.1586], ["Si", 0.1663, 0.7191, 0.9308], ["O", 0.053, 0.5259, 0.6143], ["Hf", 0.7083, 0.3616, 0.8278], ["Hf", 0.4339, 0.1682, 0.4687], ["O", 0.5932, 0.1007, 0.5592], ["Hf", 0.4423, 0.8989, 0.5278], ["Hf", 0.5455, 0.1197, 0.9373], ["O", 0.8818, 0.3532, 0.694], ["N", 0.4085, 0.0091, 0.8552], ["O", 0.8399, 0.8246, 0.9084], ["O", 0.6664, 0.0851, 0.074], ["Hf", 0.9994, 0.578, 0.418], ["O", 0.5392, 0.7655, 0.9828], ["O", 0.8926, 0.891, 0.1661], ["O", 0.9832, 0.3591, 0.3757], ["O", 0.6431, 0.9606, 0.8641], ["Hf", 0.2604, 0.9904, 0.7264], ["Hf", 0.7183, 0.1555, 0.4214], ["O", 0.6719, 0.6474, 0.2663], ["Si", 0.4166, 0.764, 0.0671], ["N", 0.3118, 0.5629, 0.5541], ["N", 0.4027, 0.6579, 0.1704], ["Si", 0.9316, 0.2144, 0.6575], ["Hf", 0.962, 0.8835, 0.5425], ["O", 0.0941, 0.1435, 0.3698], ["Hf", 0.7228, 0.6913, 0.6158], ["Hf", 0.0417, 0.0261, 0.2355], ["Hf", 0.7323, 0.5292, 0.1433], ["Si", 0.9153, 0.4987, 0.6561], ["O", 0.1612, 0.0019, 0.8814], ["Hf", 0.4133, 0.2831, 0.2096], ["N", 0.1773, 0.0886, 0.1247], ["O", 0.5437, 0.3112, 0.9211], ["Si", 0.5278, 0.4385, 0.0008], ["Hf", 0.9554, 0.2149, 0.9545], ["Hf", 0.6993, 0.0227, 0.6949], ["Hf", 0.1962, 0.6731, 0.6502], ["O", 0.0674, 0.7307, 0.5193], ["O", 0.6402, 0.7122, 0.7744], ["O", 0.369, 0.4061, 0.7641], ["O", 0.1006, 0.7601, 0.7954], ["N", 0.3773, 0.4729, 0.3218], ["N", 0.6547, 0.5132, 0.9583], ["O", 0.6818, 0.1794, 0.7991], ["O", 0.5518, 0.4168, 0.1431], ["O", 0.4384, 0.9981, 0.3768], ["N", 0.5974, 0.5786, 0.516], ["O", 0.8276, 0.4082, 0.2183], ["N", 0.2572, 0.3489, 0.1364], ["O", 0.0823, 0.9576, 0.6619], ["O", 0.8435, 0.3481, 0.9389], ["Si", 0.9138, 0.2971, 0.2509], ["N", 0.3083, 0.7903, 0.9557], ["O", 0.1137, 0.5825, 0.278], ["Si", 0.3399, 0.5221, 0.8473], ["O", 0.6436, 0.4157, 0.6633], ["O", 0.1178, 0.8638, 0.2387], ["O", 0.3406, 0.0656, 0.5852], ["O", 0.9549, 0.1445, 0.7783], ["O", 0.3928, 0.4975, 0.9814], ["O", 0.6943, 0.3364, 0.4448], ["O", 0.4207, 0.354, 0.527], ["O", 0.9336, 0.9497, 0.3875], ["O", 0.9131, 0.6887, 0.3109], ["O", 0.7944, 0.795, 0.4927], ["O", 0.4491, 0.7603, 0.4214], ["Hf", 0.4653, 0.505, 0.6425], ["Hf", 0.7623, 0.9372, 0.0308], ["O", 0.0483, 0.2389, 0.578], ["N", 0.8342, 0.5309, 0.5275], ["O", 0.1276, 0.2553, 0.9499], ["N", 0.4362, 0.1315, 0.0904], ["Hf", 0.7646, 0.6591, 0.8961], ["O", 0.852, 0.6394, 0.0693], ["Hf", 0.497, 0.6229, 0.3257], ["Hf", 0.2963, 0.996, 0.0206], ["Si", 0.1542, 0.2391, 0.0955], ["Hf", 0.782, 0.8342, 0.3059], ["N", 0.8445, 0.588, 0.7561], ["O", 0.1889, 0.3717, 0.4544], ["O", 0.5844, 0.8746, 0.6397], ["O", 0.412, 0.8998, 0.1377], ["Hf", 0.4835, 0.8212, 0.8189], ["O", 0.5623, 0.1862, 0.3177], ["O", 0.8447, 0.175, 0.296], ["Si", 0.0845, 0.2691, 0.4418], ["Hf", 0.2576, 0.5314, 0.1756], ["O", 0.8269, 0.1349, 0.5811]]}, "run_times": ["r²SCAN and HSE06 on the channel's crystal in our DFT code (4 atoms): 11 s on 16 vCPUs (Intel Xeon).", "melt, quench and vibrations of the glass with PET-MAD, 6 runs (104 atoms): 2,120 to 2,513 s each on 4 vCPUs (AMD EPYC).", "r²SCAN relaxation of the glass in our DFT code, 6 runs (104 atoms): 270 to 1,382 s each on 16 vCPUs (Intel Xeon).", "levels of the glass in our DFT code, once with HSE06 and twice with dielectric-dependent PBE0, 6 runs (104 atoms): 652 to 1,276 s each on 16 vCPUs (Intel Xeon).", "melt and quench of the insulator on the channel with PET-MAD, 10 runs (289 atoms): 601 to 1,875 s each on 16 vCPUs (AMD EPYC, Intel Xeon).", "r²SCAN relaxation of the stack in our DFT code, 10 runs (379 atoms): 541 to 1,577 s each on 16 vCPUs (Intel Xeon)."]}